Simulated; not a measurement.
{"formula": "CaAg2Au9", "space_group": "R-3m", "property": "Mössbauer parameters", "of": {"nucleus": "197Au"}, "method": {"name": "r²SCAN", "program": "dft", "known_error": "Those of linear gold(I) were 11 to 38% too small, and those of square-planar gold(III) up to 1.9 mm/s off, most of all where the measured one is near zero."}, "notes": ["Spin–orbit coupling is left out, which can move the gradients at and beside Au. In our tests it moved some heavy elements' by next to nothing, and Bi's in Bi₂Se₃ by over half."], "values": {"sites": {"Au1": {"isomer_shift_mm_per_s": null, "quadrupole_splitting_mm_per_s": -2.52, "Vzz_1e21_V_per_m2": -23.8, "asymmetry": 0, "Vzz_axis": "along c"}, "Au2": {"isomer_shift_mm_per_s": null, "quadrupole_splitting_mm_per_s": -2.83, "Vzz_1e21_V_per_m2": -26.7, "asymmetry": 0, "Vzz_axis": "along c"}, "Au3": {"isomer_shift_mm_per_s": null, "quadrupole_splitting_mm_per_s": -2.83, "Vzz_1e21_V_per_m2": -25.5, "asymmetry": 0.53, "Vzz_axis": "at 31° to its shortest bond (to Au)"}}}, "structure": {"cell": {"a": 5.506, "c": 27.132}, "sites": [["Ca", "3a", 0, 0, 0], ["Ag", "6c", 0, 0, 0.152], ["Au", "3b", 0, 0, 0.5], ["Au", "6c", 0, 0, 0.3335], ["Au", "18h", 0.1646, 0.8354, 0.2476]], "relaxed_in": "r²SCAN", "starting_structure": "a calculated one from the Alexandria database"}, "ground_state": {"method": "r²SCAN", "program": "dft", "energy_above_hull_meV_per_atom": 52, "magnetic_order": "none"}, "notes_on_the_results": {"notes": ["The parameters are for atoms at rest. Velocities are for the γ ray of 77.3 keV. The splitting has the sign of eQVzz, for the ground level's tabulated quadrupole moment Q of +547 mb (Stone, IAEA, INDC(NDS)-0833, 2021). A site's number counts its element's sites in the structure's order.", "At Au1 the isomer shift comes out as +0.99 mm/s.", "At Au2 the isomer shift comes out as +1.88 mm/s.", "At Au3 the isomer shift comes out as +1.03 mm/s.", "By Löwdin's projections in the DFT code, Au1's d orbitals hold 9.77 electrons, and dxy + dx²−y² − (dxz + dyz)/2 − dz² is +0.05, with z along the axis of Vzz; Au2's d orbitals hold 9.75 electrons, and dxy + dx²−y² − (dxz + dyz)/2 − dz² is +0.03, with z along the axis of Vzz; Au3's d orbitals hold 9.75 electrons, and dxy + dx²−y² − (dxz + dyz)/2 − dz² is +0.05, with z along the axis of Vzz. These counts move charge from anions to cations, so they compare only between sites with like neighbours, and to about 0.03 electron. A positive imbalance makes Vzz more positive, but uneven p orbitals, which aren't counted, often outweigh it.", "The isomer shift is against a source in Pt, from the density at the nucleus by a straight line that is fitted to the measured shifts of 12 sites. It misses those by nearly a fifth of their range, so the shift isn't given as a value."]}, "run_times": {"this_property": ["r²SCAN single point with electric field gradients (12 atoms, 864 k-points): 85 s on 4 vCPUs (Intel Xeon).", "r²SCAN single point with electric field gradients on a coarser k-mesh as a check (12 atoms, 392 k-points): 23 s on 4 vCPUs (Intel Xeon).", "r²SCAN single point (12 atoms, 400 k-points): 39 s on 4 vCPUs (Intel Xeon).", "Together these used 9.8 vCPU-minutes."]}}